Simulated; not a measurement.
{"formula": "RbZnRuBr6", "space_group": "P312", "property": "effective masses", "method": {"name": "r²SCAN+rVV10 without spin–orbit coupling or phonons, as the bare bands' conductivity masses, averaged over each edge's carriers at 300 K", "program": "The DFT code and BoltzTraP2 26.3.1"}, "notes": ["A carrier's mass is the harmonic mean over directions.", "The distance to the next band is the least at one k-point, among the states within 0.1 eV of the edge.", "The masses are averaged over magnetic domains.", "A density-of-states mass is that of one band with both spins which would hold as many carriers.", "The moments are held in their order, which a real crystal may have lost at 300 K. Another order, even of nearly the same energy, can halve or double a heavy mass.", "The remaining notes are on the crystal's structure and ground state.", "Without a U, the gap in r²SCAN+rVV10 of a compound with moments on an open d shell can be several times too narrow.", "r²SCAN+rVV10 can choose the wrong magnetic order, or give one to a crystal that really has none."], "caution": "Some of these results are doubtful; see the notes after them.", "structure": {"cell": {"a": 6.599, "c": 7.611}, "sites": [["Rb", "1a", 0, 0, 0], ["Zn", "1d", "1/3", "2/3", 0.5], ["Ru", "1f", "2/3", "1/3", 0.5], ["Br", "6l", 0.3716, 0.0105, 0.3088]], "relaxed_in": "r²SCAN+rVV10", "starting_structure": "a calculated one from the Alexandria database"}, "values": {"electron_mass_mₑ": 5.3, "electron_masses_by_direction_mₑ": {"in the ab plane": 3.9, "along c": 19}, "electron_density_of_states_mass_mₑ": 2.7, "effective_density_of_conduction_states_at_300_K_per_cm3": 1.1e+20, "conduction_bottom_at": "M", "distance_to_the_next_conduction_band_of_its_spin_eV": 1.33, "distance_to_the_conduction_bottom_of_the_other_spin_eV": 1.25, "hole_mass_mₑ": 6.3, "hole_masses_by_direction_mₑ": {"in the ab plane": 5.9, "along c": 7.1}, "hole_density_of_states_mass_mₑ": 5.3, "effective_density_of_valence_states_at_300_K_per_cm3": 3.1e+20, "valence_top_at": "M", "distance_to_the_next_valence_band_of_its_spin_eV": 0.04, "distance_to_the_valence_top_of_the_other_spin_eV": 0.26}, "ground_state": {"method": "r²SCAN+rVV10", "program": "dft", "energy_above_hull_meV_per_atom": 64, "magnetic_order": "ferromagnetic", "kind_of_order_is_decided_in_this_method": false}, "notes_on_the_results": {"notes": ["The gap of these bands, 0.47 eV, is well under HSE06's, 1.78, so their edges may be other states than the real ones, or have other shapes.", "The remaining notes are on the crystal's structure and ground state.", "The magnetic order is undecided, since the lowest states are too close to rank with confidence.", "A distortion to a lower symmetry strains the crystal by up to 0.8% and shifts atoms by up to 0.03 Å, which is averaged out in the structure that is given.", "The ground state leaves out spin–orbit coupling, which is strong on Ru, and can change or remove the moments, and with them the order and any gap."], "on_the_method": {"known_error": "We have no test on magnets or on bands as narrow as its electrons' and holes', whose masses depend strongly on the functional, and whose real carriers often hop as small polarons."}}, "run_times": {"this_property": ["r²SCAN+rVV10 single point with band energies, 5 runs (9 atoms, 144 k-points, spin-polarised): from 17 s (bands at 187 k-points) to 29 s (bands at 320 k-points) on 16 vCPUs (AMD EPYC), summing to 1.9 min.", "BoltzTraP2, band interpolation and Boltzmann transport (9 atoms, 5 bands, 495 irreducible k-points): 4 s on 4 vCPUs (AMD EPYC).", "Together these used 30 vCPU-minutes."]}}